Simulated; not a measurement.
{"formula": "AgPSe3F6", "space_group": "C2/m", "property": "spin–orbit splittings at the band edges", "method": {"name": "r²SCAN with spin–orbit coupling", "program": "dft", "known_error": "In our tests on 11 semiconductors with no atom heavier than tellurium, r²SCAN's split-off energies were typically 5% under the measured ones (in Carrier and Wei, arXiv:cond-mat/0403409), while its gaps are usually too narrow, and its spin splittings have had only one test against measurement (Sakano et al., arXiv:1205.3005)."}, "notes": ["The bands, and so the gap, were made self-consistent with spin–orbit coupling, with no atom moved.", "The crystal has an inversion, which with time reversal keeps every level twofold, so no band's spins are split.", "Coordinates of k are in the reciprocal axes of the conventional cell.", "The remaining notes are on the crystal's structure and ground state.", "r²SCAN+rVV10 puts Cu's and Ag's filled d levels too high, so such a compound's gap is typically 1 to 2 eV too narrow, and can close."], "values": {"r²SCAN_gap_without_the_coupling_eV": 2.02, "r²SCAN_gap_with_the_coupling_eV": 1.99, "valence_top_at": "zone-boundary point k = (0, 1, 0)", "conduction_bottom_at": "near k = (0.17, 1, −0.1)", "valence_spin_splitting_meV": 0, "valence_spin_splitting_coefficient_α_eV_Å": 0, "conduction_spin_splitting_meV": 0, "conduction_spin_splitting_coefficient_α_eV_Å": 0}, "structure": {"cell": {"a": 9.12, "b": 14.972, "c": 5.209, "beta": 92.09}, "sites": [["Ag", "2a", 0, 0, 0], ["Ag", "2d", 0, 0.5, 0.5], ["P", "4g", 0, 0.3265, 0], ["Se", "4i", 0.2245, 0, 0.6209], ["Se", "8j", 0.1118, 0.1215, 0.3958], ["F", "8j", 0.0899, 0.3288, 0.2727], ["F", "8j", 0.1073, 0.2513, 0.8945], ["F", "8j", 0.1088, 0.4046, 0.8962]], "relaxed_in": "r²SCAN+rVV10", "starting_structure": "a guess, made by putting other elements into another crystal's structure, and relaxing or resizing it with learned potentials"}, "ground_state": {"method": "r²SCAN+rVV10", "program": "dft", "energy_above_hull_meV_per_atom": 0, "magnetic_order": "none"}, "notes_on_the_results": {"notes": ["Without the coupling, neither edge is a threefold level that lies clear of the other bands, so no split-off energy is given."]}, "run_times": {"this_property": ["r²SCAN single point (22 atoms, 36 k-points): 15 s on 4 vCPUs (AMD EPYC).", "r²SCAN single point (22 atoms, 120 k-points): 11 s on 16 vCPUs (AMD EPYC).", "r²SCAN single point with band energies (22 atoms, 36 k-points, bands at 64 k-points): 14 s on 16 vCPUs (AMD EPYC).", "r²SCAN single point with band energies, 2 runs (22 atoms, 36 k-points): 16 s (bands at 6 k-points) and 23 s (bands at 10 k-points) on 4 vCPUs (AMD EPYC).", "r²SCAN+SOC single point with band energies (22 atoms, 36 k-points, with a search for the band edges over many further k-points): 24 s on 16 vCPUs (AMD EPYC).", "Together these used 17 vCPU-minutes."]}}